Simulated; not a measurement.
{"formula": "Sr2Ni4ZnAs3", "space_group": "P-4m2", "property": "electric field gradients and quadrupole couplings", "method": {"name": "r²SCAN", "program": "our DFT code", "known_error": "In our tests on 74 crystals, 83 quadrupole couplings of various elements lay typically 10% from the measured ones, and within 25% four times in five, though small ones can be far off."}, "notes": ["The gradients are for atoms at rest. Vzz is the tensor's principal value of largest size. A coupling is the size of eQVzz/h, for the isotope's tabulated quadrupole moment Q (Stone, IAEA, INDC(NDS)-0833, 2021). A site's number counts its element's sites in the structure's order."], "caution": "Some of these results are doubtful; see the notes after them.", "values": {"sites": {"Sr": {"Vzz_1e21_V_per_m2": 0.8, "asymmetry": 0.21, "isotope": "87Sr", "quadrupole_coupling_size_MHz": 5.92, "highest_NQR_line_MHz": 0.983}, "Ni1": {"Vzz_1e21_V_per_m2": 1.19, "asymmetry": 0.0, "isotope": "61Ni", "quadrupole_coupling_size_MHz": 4.65, "highest_NQR_line_MHz": 2.33}, "Ni2": {"Vzz_1e21_V_per_m2": 1.04, "asymmetry": 0.0, "isotope": "61Ni", "quadrupole_coupling_size_MHz": 4.07, "highest_NQR_line_MHz": 2.04}, "Ni3": {"Vzz_1e21_V_per_m2": 4.69, "asymmetry": 0.27, "isotope": "61Ni", "quadrupole_coupling_size_MHz": 18.4, "highest_NQR_line_MHz": 9.3}, "Zn": {"Vzz_1e21_V_per_m2": 2.22, "asymmetry": 0.0, "isotope": "67Zn", "quadrupole_coupling_size_MHz": 6.56, "highest_NQR_line_MHz": 1.97}, "As1": {"Vzz_1e21_V_per_m2": -7.61, "asymmetry": 0.0, "Vzz_axis": "along c", "isotope": "75As", "quadrupole_coupling_size_MHz": 57.2, "highest_NQR_line_MHz": 28.6}, "As2": {"Vzz_1e21_V_per_m2": 2.18, "asymmetry": 0.37, "Vzz_axis": "along c (towards a neighbouring Ni)", "isotope": "75As", "quadrupole_coupling_size_MHz": 16.4, "highest_NQR_line_MHz": 8.4}}}, "structure": {"cell": {"a": 4.184, "c": 9.685}, "sites": [["Sr", "2g", 0, 0.5, 0.2472], ["Ni", "1a", 0, 0, 0], ["Ni", "1b", 0.5, 0.5, 0], ["Ni", "2g", 0, 0.5, 0.6221], ["Zn", "1c", 0.5, 0.5, 0.5], ["As", "1d", 0, 0, 0.5], ["As", "2g", 0, 0.5, 0.8727]], "relaxed_in": "r²SCAN", "starting_structure": "a calculated one from the Alexandria database"}, "ground_state": {"method": "r²SCAN", "program": "our DFT code", "energy_above_hull_meV_per_atom": 66, "magnetic_order": "none"}, "notes_on_the_results": {"notes": ["By Löwdin's projections, As1's p orbital along the axis of Vzz holds 1.34 electrons, and the two across it 1.32 each on average; As2's p orbital along the axis of Vzz holds 1.28 electrons, and the two across it 1.30 each on average. These counts move charge from anions to cations, so they compare only between sites with like neighbours, and to about 0.03 electron. In our tests an imbalance of under 0.2 electron followed the gradient poorly.", "The gradient at Ni1, Ni2 and Ni3 is less sure than the known error says. In our repeats of gradients over 0.3 × 10²¹ V/m² that passed our other checks, our DFT code's and VASP's sizes differed by over a quarter at 17 of 48 sites of Ni and 12 of 44 of Ir, against 4% of all others.", "At Sr, Ni1, Ni2, Ni3 and Zn, a coarser mesh of k-points may change the gradient by up to a quarter, or by 0.04 × 10²¹ V/m² where it is small."]}, "run_times": {"this_property": ["Our DFT code, r²SCAN single point with electric field gradients, 2 runs (10 atoms): 30 s (2,352 k-points) and 34 s (1,152 k-points) on 16 vCPUs (AMD EPYC).", "Our DFT code, r²SCAN single point (10 atoms, 576 k-points): 65 s on 4 vCPUs (AMD EPYC).", "Together these used 21 vCPU-minutes."]}}